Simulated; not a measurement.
{"material": "amorphous SnO₂", "defect": "Ge in place of Sn", "method": "These results are calculated by density functional theory, in the hybrid HSE06 unless a key names another functional. The film is modelled by 6 periodic cells, with no surface, which were chosen from 8 for a low energy and a wide gap. First the learned potential PET-MAD-S 1.6 quenched them from the melt at about 60 K/ps, with springs to keep hot anions from pairing. r²SCAN then aged each by keeping whichever of over 100 local disturbances lowered it, and r²SCAN+rVV10 relaxed it to zero stress. Plain r²SCAN then relaxed its atoms once more. Each site is a random Sn atom of a cell. The film only relaxes about the defect, and isn't melted or annealed with it, so an impurity that was there during growth may be bonded otherwise. Our plane-wave PAW DFT code relaxed each charge at fixed volume and spin, first in r²SCAN (500 eV) from distorted starts and from the neighbouring charges' structures, and then in HSE06 (450 eV) from the best of those, at the k-point (¼, ¼, ¼), with Γ too for the band edges. Spin–orbit coupling and zero-point motion are left out. Charged cells have Kumagai and Oba's correction, and vertical levels that of Gake et al., both in our own code, with the film's dielectric constants from perturbation theory in r²SCAN, at Γ in one to three of its cells.", "known_error": "In our tests, mostly on vacancies, H and main-group guests in oxides and nitrides, a site's thermodynamic level in HSE06 moved by 0.05 eV in VASP at the same structures (root mean square), by 0.2 in a cell four times as large, and by 0.2 with 60% more starts, which moved a mean of six sites by 0.1. Most hardly moved, and a few by 1 eV or more. Those starts moved HSE06's vertical levels by 0.4 eV, and formation energies in both HSE06 and r²SCAN by 0.2, apart from two sites in Si₃N₄. Where we compared them, HSE06's gaps of such cells lay from about 1.5 eV under measured ones (SiO₂ and AlN) to about 1 over (Nb₂O₅), so whether a level near an edge is in a real film's gap isn't settled.", "check_against_measurements": "In HSE06, eleven vertical levels in amorphous oxides were 0.9 eV from measured absorption, photoemission and detrapping energies (root mean square), which misses our bar of 0.6, though an absorption also has the attraction that these leave out. The error in a change was 1.2 eV, against 2.1 for predicting none. HSE06's thermodynamic levels in two silicate glasses failed against redox potentials in melts: under 80% of pairs were in order, and changes were worse than predicting none. A melt compensates each charge and these cells don't, and the errors follow the defect's charge, by about 1 eV for each unit.", "definitions": "A level is the Fermi level at which two relaxed charges are equal in energy, whatever barrier lies between them. A vertical level keeps the atoms of its first charge, and has no attraction between electron and hole. Each method's edges are its own highest filled and lowest empty levels of the same cell with nothing added. They can be tail states, and they and the film's own traps can lie on the miscoordinated atoms that a fast quench leaves. U is the level at which a charge gains an electron less that at which it loses one. It is given only at sites where every carrier is on or beside the defect, and the spin on the Ge changes in both steps with no bond between anions made or broken, so its mean needn't be the difference of the mean levels. A carrier counts as spread if under about half of it lies in a sphere of 15 atoms' volume. So small a cell can't hold a shallow, hydrogen-like state. A state with no unpaired electron is spin-restricted. Each method has its own state of each charge, which is the lowest that it found, except that one with a spread carrier has to be 0.7 eV lower to count, and one with a carrier trapped elsewhere 0.5 eV. Charges that weren't tried can be lower, as the film itself can trap further carriers. A bond is any contact within 0.45 Å of the covalent radii's sum that no third atom bridges at over 80°. Formation energies have the Fermi level at the method's own valence edge, and exchange atoms with Ge and grey Sn. They leave out what the glass itself gained, where undoing the defect shows a gain. If the Ge held all the change, its formal valence would be the charge plus 4.", "charges_tried": ["+1", "0", "−1", "−2"], "sites": 6, "levels": [{"charges": "+1/0", "above_valence_edge_in_hse06_ev": {"mean": 0.89, "standard_deviation": 0.15, "sites": 6}, "below_conduction_edge_in_hse06_ev": {"mean": 1.42, "standard_deviation": 0.22, "sites": 6}, "above_valence_edge_by_site_in_hse06_ev": [0.6, 0.95, 0.93, 1.01, 0.89, 0.95], "above_valence_edge_where_all_carriers_are_on_or_beside_the_defect_in_hse06_ev": {"mean": 0.77, "standard_deviation": 0.24, "sites": 2}, "above_valence_edge_in_r2scan_ev": {"mean": 0.16, "standard_deviation": 0.16, "sites": 6}, "notes_on_hse06": ["At 4 of the 6 sites a carrier lies mainly on the film's atoms beyond the defect's first neighbours at charge +1, in a trap that the film has anyway or that the defect made.", "At 2 of the 6 sites the spin changes on the atoms beside the Ge, and hardly on the Ge itself."]}, {"charges": "0/−1", "above_valence_edge_in_hse06_ev": null, "below_conduction_edge_in_hse06_ev": null, "above_valence_edge_by_site_in_hse06_ev": [null, null, null, null, null, null], "notes_on_hse06": ["At all 6 sites there is no value, as a carrier is spread over the cell at charge −1."]}, {"charges": "−1/−2", "above_valence_edge_in_hse06_ev": null, "below_conduction_edge_in_hse06_ev": null, "above_valence_edge_by_site_in_hse06_ev": [null, null, null, null, null, null], "notes_on_hse06": ["At 4 of the 6 sites there is no value, as a carrier is spread over the cell at charge −1 and −2.", "At 2 of the 6 sites there is no value, as a carrier is spread over the cell at charge −1."]}, {"charges": "0/−2", "above_valence_edge_in_hse06_ev": {"mean": 3.54, "standard_deviation": 0.13, "sites": 2}, "below_conduction_edge_in_hse06_ev": {"mean": -1.16, "standard_deviation": 0.12, "sites": 2}, "above_valence_edge_by_site_in_hse06_ev": [null, null, 3.63, null, null, 3.45], "notes_on_hse06": ["At 4 of the 6 sites there is no value, as a carrier is spread over the cell at charge −2.", "At 2 of the 6 sites it lies above the conduction edge, so charge −2 is at best metastable."]}], "vertical_levels": [{"from_charge": "+1", "to_charge": "0", "above_valence_edge_in_hse06_ev": {"mean": 2.46, "standard_deviation": 0.3, "sites": 2}, "below_conduction_edge_in_hse06_ev": {"mean": -0.17, "standard_deviation": 0.47, "sites": 2}, "above_valence_edge_by_site_in_hse06_ev": [2.25, 2.68, null, null, null, null], "notes_on_hse06": ["At 1 of the 6 sites it lies within the conduction band.", "At 4 of the 6 sites there is no value, as a carrier lay away from the defect, the orbital nearest the gap wasn't the defect's, the changed state wasn't found on it, or a calculation failed. The mean leaves such sites out."]}, {"from_charge": "−2", "to_charge": "−1", "above_valence_edge_in_hse06_ev": {"mean": 1.43, "standard_deviation": 0.57, "sites": 2}, "below_conduction_edge_in_hse06_ev": {"mean": 0.94, "standard_deviation": 0.56, "sites": 2}, "above_valence_edge_by_site_in_hse06_ev": [null, null, 1.84, null, null, 1.03], "notes_on_hse06": ["At 4 of the 6 sites there is no value, as a carrier lay away from the defect, the orbital nearest the gap wasn't the defect's, the changed state wasn't found on it, or a calculation failed. The mean leaves such sites out."]}], "states_in_hse06": [{"charge": "+1", "sites_by_where_its_carriers_lie": {"some trapped elsewhere in the film": 4, "on or beside the defect": 2}, "sites_where_it_is_the_lowest_of_the_charges_tried_somewhere_in_the_gap": 6, "sites_by_unpaired_electrons": {"1": 6}, "sites_by_element_with_most_spin": {"O": 6}, "the_guests_spin_and_bonds_are_of": "the 2 of these sites with no carrier elsewhere", "spin_on_the_added_Ge_where_the_state_has_unpaired_electrons": {"mean": 0.0, "standard_deviation": 0.0, "sites": 2}, "bonds_of_the_added_Ge": {"O": {"mean_number": 5.5, "mean_length_angstrom": 1.89}}, "formation_energy_in_r2scan_ev": {"mean": -0.07, "standard_deviation": 0.35, "sites": 6}}, {"charge": "0", "sites_where_it_is_the_lowest_of_the_charges_tried_somewhere_in_the_gap": 6, "sites_by_unpaired_electrons": {"0": 6}, "bonds_of_the_added_Ge": {"O": {"mean_number": 5.2, "mean_length_angstrom": 1.86}}, "formation_energy_in_r2scan_ev": {"mean": 0.09, "standard_deviation": 0.28, "sites": 6}}, {"charge": "−1", "sites_by_where_its_carriers_lie": {"some spread over the cell": 6}, "sites_where_it_is_the_lowest_of_the_charges_tried_somewhere_in_the_gap": 0}, {"charge": "−2", "sites_by_where_its_carriers_lie": {"some spread over the cell": 4, "on or beside the defect": 2}, "sites_where_it_is_the_lowest_of_the_charges_tried_somewhere_in_the_gap": 0, "sites_by_unpaired_electrons": {"0": 2}, "bonds_of_the_added_Ge": {"O": {"mean_number": 3.5, "mean_length_angstrom": 1.98}, "Sn": {"mean_number": 0.5, "mean_length_angstrom": 2.68}}}], "film": {"cells": 6, "atoms_in_a_cell": {"O": 70, "Sn": 35}, "atoms_of_all_its_cells_by_number_of_bonds_in_r2scan": {"O": {"2": 32, "3": 369, "4": 19}, "Sn": {"5": 31, "6": 161, "7": 18}}, "density_in_r2scan_rvv10_g_per_cm3": 6.65, "static_dielectric_constant_in_r2scan": 14.85, "electronic_dielectric_constant_in_r2scan": 4.44, "gap_in_hse06_ev": 2.31, "gap_in_r2scan_ev": 1.22, "cells_found_to_trap_one_hole_stably_with_nothing_added_in_hse06": "6 of 6", "level_of_that_hole_above_valence_edge_in_hse06_ev": {"mean": 0.95, "standard_deviation": 0.16, "sites": 6}, "cells_found_to_trap_one_electron_stably_with_nothing_added_in_hse06": "0 of 6"}, "run_times": ["a batch of r²SCAN relaxations in our DFT code, 99 runs (105 atoms): 14 to 865 s each on 16 vCPUs (AMD EPYC).", "a batch of r²SCAN single points in our DFT code, 6 runs (105 atoms): 9 to 14 s each on 16 vCPUs (AMD EPYC).", "a batch of HSE06 relaxations in our DFT code, 43 runs (105 atoms): 65 to 2,786 s each on 16 vCPUs (AMD EPYC).", "a batch of HSE06 single points in our DFT code, 10 runs (105 atoms): 34 to 278 s each on 16 vCPUs (AMD EPYC)."]}